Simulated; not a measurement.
{"step": "RuCl2(CO)3* + AlH3* → RuCl(CO)3* + AlH3Cl*", "face": "RuAl(100)", "about": "Part of a network of reactions for the thermal atomic layer deposition of RuAl on itself. The slab was cut from the crystal at rev-vdW-DF2's lattice (a = 2.993 Å), and is 8.8 Å thick, with its lowest 57% of atoms held and Al outermost. In rev-vdW-DF2 it had the lowest surface energy of 8 endings of 5 low-index faces that aren't polar, each in its smallest cell, at chemical potentials midway between those of the film's equilibria with its two neighbouring solids. In rev-vdW-DF2's tests of this slab with Cl, CO and an adatom, a finer k-mesh than the energies' moved an energy of adsorption by up to 0.02 eV (0.9%), a wider cell (where the site was the same) by 0.02 eV (0.9%), and more held layers by 0.02 eV (1.2%), where the percentages are of those energies' mean size.", "method": "Plane-wave PAW DFT in our DFT code. rev-vdW-DF2 made the structures and vibrations, from starts that learned potentials proposed, and r²SCAN+rVV10, optB88-vdW and RPBE are single points on those structures. optB88-vdW is close kin to rev-vdW-DF2, so their agreement shows little, and RPBE has no dispersion, so it binds large fragments too weakly. A star marks what is adsorbed. Each fragment is alone in its cell on a clean face, where a film that grows is crowded and rough. Energies are electronic, with no zero-point energy unless they say so. The slab is Al72Ru54, with its lowest 72 atoms held, in a cell of 1.61 nm² by 27.5 Å, with a dipole correction. Its k-mesh is 2×2 shifted for structures and 3×3 for energies, which are extrapolated from a Gaussian smearing of 0.2 eV. Each energy had a search for lower electronic states. rev-vdW-DF2's also tested for a magnet, and the other methods have spin only where it found one. Wavenumbers are with the slab held still, so by the reduced mass the stretch of a bond to one of its atoms is too low, by up to about half where that atom is much the lighter. Reactants and products are each at their lowest found, and apart, from runs that aren't among those timed here. For a metal complex that any cycle doses, a whole silane, H2, O2, O3 and N2O, that is only among the forms in which it lands from the gas. Atoms count as bonded within 1.22 times the sum of their covalent radii plus 0.1 Å, and hollows of different stacking aren't told apart.", "search": "The learned potential PET-MAD began 18 scans and 40 guesses with the bonds half made, and refined the lowest, which it also tried at 24 other places. Another learned potential climbed from 32 copies of the lowest tops. DFT tried 2 of the lowest paths, and a lower one may exist. Moves between sites and conformers are taken to be faster than the step. One calculator jumped between all these structures, which is the likely cause of any warning on its trajectory's energy.", "known_errors": ["Against 15 barriers of small molecules on Ru, Rh, Ir and NiAl, derived from measurements (three are those of functionals that match molecular beams, one of them RPBE), the mean absolute error was 0.41 eV (46% of the mean size) in rev-vdW-DF2, 0.50 (55%) in r²SCAN+rVV10, 0.35 (39%) in optB88-vdW and 0.16 (18%) in RPBE. On average rev-vdW-DF2 put the 7 from the gas 0.56 eV (77%) too low, the 5 splittings on the surface 0.29 eV (31%) too low and the 3 recombinations 0.28 eV (22%) too high. In rev-vdW-DF2, 29 differences between them of over 0.2 eV (0.87 on average) were 58% off, and 86% had the right sign. So rev-vdW-DF2 missed our pass mark (0.2 eV and 25%, with differences under 50% off and 85% right in sign). RPBE met it. Trends between faces are barely tested. No measured case had a halogen, a precursor or a large ligand, or was on Mo or a silicide.", "In all 26 whole reactions that were checked against tabulated enthalpies (of metal halides, carbonyls and RuO₄), all four methods put the way from the gaseous precursor to the film too far uphill, by a mean 1.6 to 1.9 eV a molecule (47% to 57% of the mean size). Their spread doesn't show this error, and how it's shared among the steps is unknown.", "A random 162 steps were searched again on PET-MAD alone, about three times as hard and from another seed. In rev-vdW-DF2 its top was over 0.1 eV lower (about 14% of a typical barrier) in 24, and that much higher in 11. Only 10 of the lower ones were converged saddles that lead to the products, and those were at most 0.5 eV lower.", "As a test of the program alone, VASP made r²SCAN+rVV10 single points on the same structures for 1099 steps of smaller fragments without spin. Its barriers differed from our DFT code's by a mean 0.004 eV (0.6% of their mean size), and by at most 0.03."], "outcome": "On the lowest proposed path DFT found no saddle, and its start relaxed straight to the products. The top is no stationary point: DFT relaxed it with its reacting coordinates held where PET-MAD's path was highest, and with springs on any other bond within the adsorbate that was about to part.", "top_above_the_reactants_eV": {"rev-vdW-DF2": 0.21, "r²SCAN+rVV10": 0.29, "optB88-vdW": 0.27, "RPBE": 0.38, "range": "0.17 eV, 59% of their mean size (0.08 eV without RPBE)"}, "reaction_energy_eV": {"rev-vdW-DF2": -1.17, "r²SCAN+rVV10": -1.23, "optB88-vdW": -1.02, "RPBE": -0.83, "range": "0.40 eV, 38% of their mean size (0.21 eV without RPBE)", "signs": "agree"}, "rates": {"about": "By transition-state theory, at kT/h over the highest in free energy of the top and the two sides, with no tunnelling, diffusion or count of equivalent paths. Where two fragments meet, a constant is per site, and is to be multiplied by both coverages. The adsorbate's atoms vibrate harmonically on a rigid slab, with imaginary modes and those under 50 cm⁻¹ raised to that, which understates the entropy of what is loosely bound.", "°C": [200, 300, 400], "forward": {"rev-vdW-DF2_zero_point_change_to_the_top_eV": -0.04, "rev-vdW-DF2_prefactor_over_the_top_at_300_°C_per_s": "2.2e+12", "log10_rate_constant_per_s": {"rev-vdW-DF2": [10.4, 10.8, 11.0], "r²SCAN+rVV10": [9.6, 10.1, 10.4], "optB88-vdW": [9.8, 10.2, 10.6], "RPBE": [8.7, 9.4, 9.8], "range": [1.7, 1.4, 1.2], "range_without_RPBE": [0.8, 0.7, 0.6]}}, "backward": {"rev-vdW-DF2_zero_point_change_to_the_top_eV": -0.04, "rev-vdW-DF2_prefactor_over_the_top_at_300_°C_per_s": "6.3e+13", "log10_rate_constant_per_s": {"rev-vdW-DF2": [-0.6, 2.0, 3.8], "r²SCAN+rVV10": [-2.1, 0.7, 2.7], "optB88-vdW": [0.4, 2.8, 4.5], "RPBE": [1.3, 3.5, 5.1], "range": [3.4, 2.8, 2.4], "range_without_RPBE": [2.5, 2.1, 1.8]}}}, "in_rev-vdW-DF2": {"apart": {"RuCl2(CO)3*": "Ru to 1 Al; O to 1 Al; Cl to 1 Al (×2)", "AlH3*": "Al to 4 Al and 1 Ru; H to 1 Al (×2)", "AlH3Cl*": "Al to 4 Al and 1 Ru; Cl to 1 Al; H to 1 Al (×3)", "RuCl(CO)3*": "Ru to 3 Al and 1 Ru; C to 4 Al and 1 Ru; O to 2 Al; Cl to 1 Al"}, "along_the_path": {"top": {"eV_against_the_top_on_the_structures_mesh": 0.0, "parting_Ru1–Cl9_Å": 3.15, "forming_Cl9–Al10_Å": 3.94, "bonded": "Ru to 3 Al; C to 1 Al (×2); Cl to 1 Al (×2); Al to 4 Al and 1 Ru; H to 1 Al (×3)"}, "after": {"eV_against_the_top_on_the_structures_mesh": -1.24, "parting_Ru1–Cl9_Å": 5.09, "forming_Cl9–Al10_Å": 2.32, "bonded": "Ru to 3 Al; C to 1 Al; Cl to 1 Al (×2); Al to 4 Al and 1 Ru; H to 1 Al (×3)"}}, "at_the_top": {"bonds_to_the_slab_Å": {"Ru1–Al(s)": [2.81, 2.95, 3.07], "C2–Al(s)": [2.14], "C6–Al(s)": [2.51], "Cl8–Al(s)": [2.27], "Cl9–Al(s)": [2.31], "Al10–Al(s)": [2.54, 2.62, 2.64, 2.87], "Al10–Ru(s)": [2.57], "H11–Al(s)": [1.8], "H12–Al(s)": [1.91], "H13–Al(s)": [1.91]}, "own_bonds_Å": {"Ru1–C2": 2.0, "C2–O3": 1.19, "Ru1–C4": 1.89, "C4–O5": 1.15, "Ru1–C6": 1.85, "C6–O7": 1.17, "Ru1–Cl8": 2.56, "Al10–H11": 1.71, "Al10–H12": 1.73, "Al10–H13": 1.72}, "bader_charge_e": -2.78, "bader_charges_e": {"Ru1": 0.44, "C2": 0.45, "O3": -1.11, "C4": 0.98, "O5": -1.09, "C6": 0.7, "O7": -1.13, "Cl8": -0.74, "Cl9": -0.82, "Al10": 1.98}, "work_function_eV": {"clean": 3.39, "with_it": 4.5}, "d_band_centre_of_the_bonded_atoms_when_clean_eV": -1.23, "largest_move_of_a_slab_atom_Å": 0.21, "wavenumbers_cm-1": "40i 25 45 50 64 72 81 91 96 119 133 189 196 227 227 245 264 273 334 362 399 420 441 461 531 533 534 570 591 650 751 849 1162 1350 1389 1417 1760 1882 2012", "structure_Å": "Ru1 0.00 0.00 2.20; C2 0.20 1.99 2.21; O3 0.65 2.78 2.98; C4 -0.15 -0.23 4.07; O5 -0.20 -0.37 5.22; C6 1.76 -0.47 2.52; O7 2.81 -0.77 2.95; Cl8 -2.55 0.07 2.37; Cl9 -0.91 -3.02 2.23; Al10 -2.40 -6.60 1.52; H11 -2.41 -8.28 1.84; H12 -4.05 -6.37 1.97; H13 -0.74 -6.37 1.94; Al(s) -0.34 -2.25 0.14; Al(s) -0.31 2.08 0.14; Al(s) 1.80 -0.07 0.05; Al(s) -2.48 -0.06 0.11; Ru(s) -2.42 -6.40 -1.04; Al(s) -2.39 -4.17 0.00; Al(s) -0.20 -6.39 0.11; Al(s) -4.63 -6.39 0.14; Al(s) -2.42 -8.69 0.08"}}, "notes": ["Whatever has over nine atoms other than H is in a wider cell than the rest. Each energy is taken against its own cell's clean slab."], "run_times": ["a search for a fragment's poses with the learned potential PET-MAD (135 atoms): 1,425 s on 16 vCPUs (AMD EPYC).", "a search for a step's saddles with the learned potential PET-MAD (139 atoms): 1,999 s on 16 vCPUs (AMD EPYC).", "rev-vdW-DF2 search for a saddle and its ends in our DFT code, with the learned potential PET-MAD choosing the steps, 2 runs (139 atoms): 1,264 to 1,769 s each on 16 vCPUs (AMD EPYC, Intel Xeon).", "rev-vdW-DF2 relaxation of a slab in our DFT code (126 atoms): 84 s on 16 vCPUs (AMD EPYC).", "rev-vdW-DF2 single point on a slab in our DFT code, with a search for lower electronic states, 3 runs (126 to 139 atoms): 52 to 559 s each on 16 vCPUs (AMD EPYC).", "r²SCAN+rVV10 single point on a slab in our DFT code, with a search for lower electronic states, 2 runs (126 to 139 atoms): 279 to 325 s each on 16 vCPUs (AMD EPYC).", "optB88-vdW single point on a slab in our DFT code, with a search for lower electronic states, 2 runs (126 to 139 atoms): 91 to 100 s each on 16 vCPUs (AMD EPYC).", "RPBE single point on a slab in our DFT code, with a search for lower electronic states, 2 runs (126 to 139 atoms): 63 to 348 s each on 16 vCPUs (AMD EPYC, Intel Xeon).", "searches for saddles and their ends with a learned potential, and not DFT (139 atoms): 35 s on one shared H100.", "rev-vdW-DF2 force constants of an adsorbate by finite differences in our DFT code, 3 runs (139 atoms): 535 to 2,436 s each on 16 vCPUs (AMD EPYC, Intel Xeon)."]}